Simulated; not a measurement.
{"material": "amorphous Hf₅₆La₄₄ oxide", "family": "amorphous high-κ oxides", "design": {"base": "Hf", "second": "La", "second_percent": 44, "third": null, "third_percent": 0, "fourth": null, "fourth_percent": 0, "nitrogen": 0}, "nominal_atomic_percent": {"Hf": 20.14, "La": 15.83, "O": 64.03}, "method": "One cell of this glass, which learned potentials quenched from the melt and DFT then relaxed. One cell's values scatter about the glass's. Springs kept the hot anions from pairing. So fast a quench leaves more disorder than a real glass has, and the composition may really crystallise or unmix. VASP then calculated the cells in r²SCAN+rVV10 at one k-point, without spin. A cell counts as relaxed if no force is over 0.15 eV/Å. A learned potential proposes how the ions follow a strain or a field, and directions in which it slides are pinned. That can leave one cell's modulus a fifth too high. The moduli are Voigt's averages, an upper bound. Neighbours are counted within 1.32 times the cation's usual distance to its three nearest anions, and their means are over the cations. The mean bond length averages each kind of bond's median. The formation energy is from the elements' crystals and molecules, whose runs had their own cutoff and k-meshes, with no correction. The electrons' responses are plain r²SCAN's. The spectrum is of independent electrons on a finer mesh, with the empty bands raised by HSE06's shift. Tauc's line is fitted where α is 30,000 to 200,000 per cm, and no gap is given where it ends well below the cells' lowest transitions. The index is at 633 nm, from ε∞ in a finite field, with that spectrum's dispersion.", "check_against_measurements": {"summary": "Against measurements on dense films and bulk glasses of oxides and oxynitrides, this method's mean error, and its root-mean-square error in a change, were: density 1% low and 5% (45 cases); Young's modulus 18% low and 21% (29 cases); index 1% high and 3% (34 cases); dielectric constant κ 3% low and 37% (76 cases); Tauc gap 13% low and 23% (31 cases, and 1 with no value). Over amorphous materials of all sorts, they were 1% high and 2% for 50 bond lengths, and 1% high and 13% for 53 coordination numbers. No formation energy or thermal conductivity was compared.", "properties": {"density": {"bar": "met", "least_change_taken_as_resolved": "12%"}, "Young's modulus": {"bar": "missed, with an error in a change of 21% (23% among films), against a bar of 11% and 64% for predicting no change", "least_change_taken_as_resolved": "26%"}, "refractive index": {"bar": "missed, with an error in a change of 4.1% among films, against a bar of 3.5% and 19% for predicting no change", "least_change_taken_as_resolved": "7%"}, "dielectric constant κ": {"bar": "missed, with an error in a change of 37% (45% among films), against a bar of 15% and 90% for predicting no change", "least_change_taken_as_resolved": "57%"}, "Tauc gap": {"bar": "missed, with an error in a change of 23%, against a bar of 9% and 39% for predicting no change", "least_change_taken_as_resolved": "26%"}, "mean bond length": {"bar": "missed, with an error in a change of 2.7% among films, against a bar of 2% and 22% for predicting no change", "least_change_taken_as_resolved": "4%"}, "mean coordination number": {"bar": "missed, with an error in a change of 13% (15% among films), against a bar of 10% and 69% for predicting no change", "least_change_taken_as_resolved": "17%"}}}, "known_limit": "In the comparison with measurements, five of nine films with much La or Zr had a calculated κ of 1.6 to 1.8 times the measured one, though two of LaLuO₃ had a third too little. So a rise in κ that comes from adding either may not be real.", "atoms_in_the_cell": {"Hf": 20, "La": 16, "O": 64}, "density_g_per_cm3": 7.773, "youngs_modulus_gpa": 101.28, "mean_coordination": 6.389, "mean_bond_length_angstrom": 2.269, "formation_energy_ev_per_atom": -3.745, "static_dielectric_constant": 22.191, "refractive_index": 2.055, "tauc_gap_ev": 5.463, "bulk_modulus_gpa": 81.016, "shear_modulus_gpa": 39.206, "electronic_dielectric_constant": 4.101, "hse06_gap_between_levels_at_gamma_ev": 5.331, "failures": [], "structure_from_the_learned_potential": {"cubic_cell_side_angstrom": 11.352, "positions_angstrom": {"Hf": [[4.697, 1.59, 11.079], [5.77, 6.364, 1.91], [9.319, 8.689, 7.489], [7.349, 11.021, 6.363], [10.864, 5.793, 5.487], [1.823, 0.336, 8.88], [10.523, 1.255, 0.012], [4.239, 8.759, 3.946], [8.599, 9.239, 1.269], [5.461, 8.031, 7.191], [3.304, 5.881, 0.303], [2.585, 5.927, 5.15], [7.787, 3.574, 3.969], [2.145, 6.312, 8.292], [3.98, 11.043, 6.506], [8.103, 5.55, 7.061], [2.634, 3.173, 9.086], [9.066, 6.112, 2.066], [5.275, 4.984, 9.459], [1.0, 9.488, 5.798]], "La": [[4.354, 9.112, 10.341], [1.704, 2.146, 5.789], [7.692, 11.147, 9.875], [0.07, 9.181, 10.396], [11.205, 3.391, 2.655], [0.717, 7.636, 2.505], [7.774, 7.219, 10.275], [9.934, 2.332, 7.641], [1.963, 11.313, 2.348], [9.749, 0.298, 3.914], [11.071, 5.487, 10.712], [7.797, 8.156, 4.45], [7.57, 3.403, 0.106], [6.02, 0.43, 2.916], [3.786, 3.158, 3.016], [5.275, 2.828, 6.384]], "O": [[10.74, 1.853, 5.52], [8.932, 2.45, 2.821], [3.585, 4.007, 10.786], [9.186, 9.332, 9.37], [5.935, 2.811, 3.854], [11.159, 9.415, 7.391], [7.107, 9.323, 11.273], [8.806, 5.359, 0.141], [1.724, 2.223, 3.463], [7.872, 10.17, 2.896], [7.209, 9.204, 7.516], [3.589, 6.486, 9.734], [4.354, 9.56, 7.923], [5.618, 9.647, 5.366], [1.535, 6.567, 0.496], [5.754, 2.946, 9.949], [3.965, 4.298, 8.028], [9.87, 7.83, 0.357], [9.023, 6.829, 8.42], [0.942, 5.124, 4.124], [3.898, 1.124, 5.024], [9.372, 10.885, 0.402], [8.94, 1.89, 10.247], [7.274, 4.918, 2.486], [11.191, 0.982, 1.903], [4.088, 5.188, 2.06], [2.284, 9.99, 9.772], [1.275, 5.413, 6.653], [5.96, 5.483, 11.301], [6.683, 6.709, 6.199], [6.43, 1.536, 0.886], [11.069, 3.188, 0.24], [0.681, 7.558, 5.237], [5.654, 7.364, 3.642], [1.058, 9.501, 1.256], [9.344, 7.091, 5.96], [3.504, 4.154, 5.171], [5.727, 0.609, 7.057], [4.442, 7.514, 0.847], [3.547, 6.983, 6.704], [2.997, 9.581, 5.311], [0.455, 10.431, 4.19], [5.783, 7.184, 8.934], [8.941, 9.848, 5.645], [0.077, 0.286, 9.891], [3.37, 1.586, 7.737], [9.641, 7.89, 2.965], [9.95, 4.601, 6.852], [10.929, 5.57, 1.752], [2.874, 7.305, 3.665], [0.914, 2.254, 8.19], [8.503, 0.527, 7.701], [0.728, 7.295, 9.115], [1.409, 4.716, 9.277], [2.719, 1.516, 10.292], [3.864, 1.334, 1.567], [7.136, 4.829, 8.67], [9.433, 5.07, 3.986], [7.487, 3.829, 5.973], [1.865, 11.141, 6.883], [4.239, 10.14, 2.62], [5.214, 11.245, 10.296], [7.586, 0.893, 4.802], [7.484, 7.422, 1.624]]}}, "structure_relaxed_by_dft": {"cubic_cell_side_angstrom": 11.334, "positions_angstrom": {"Hf": [[4.668, 1.589, 11.088], [5.79, 6.3, 1.969], [9.275, 8.727, 7.452], [7.377, 11.141, 6.263], [10.841, 5.739, 5.533], [1.823, 0.252, 8.768], [10.554, 1.245, 11.324], [4.233, 8.761, 3.854], [8.591, 9.204, 1.281], [5.399, 8.066, 7.243], [3.346, 5.806, 0.317], [2.545, 5.967, 5.183], [7.819, 3.395, 4.049], [2.18, 6.242, 8.35], [3.961, 11.104, 6.347], [8.054, 5.607, 7.035], [2.581, 3.081, 9.087], [9.034, 6.055, 2.181], [5.292, 4.721, 9.567], [1.004, 9.437, 5.767]], "La": [[4.341, 9.11, 10.409], [1.662, 2.285, 5.758], [7.622, 11.207, 9.952], [0.025, 9.186, 10.323], [11.182, 3.383, 2.66], [0.699, 7.685, 2.492], [7.727, 7.152, 10.305], [9.881, 2.341, 7.595], [1.967, 11.285, 2.353], [9.778, 0.275, 3.802], [11.065, 5.494, 10.775], [7.733, 8.263, 4.508], [7.637, 3.31, 0.378], [5.937, 0.387, 2.951], [3.751, 3.136, 3.051], [5.238, 2.925, 6.369]], "O": [[10.682, 1.946, 5.417], [8.887, 2.499, 2.588], [3.658, 3.803, 10.834], [9.051, 9.398, 9.285], [5.921, 2.818, 3.843], [11.171, 9.332, 7.396], [7.095, 9.316, 11.311], [8.814, 5.302, 0.252], [1.684, 2.196, 3.448], [7.87, 10.2, 2.901], [7.194, 9.203, 7.119], [3.715, 6.32, 9.728], [4.357, 9.682, 7.764], [5.608, 9.925, 5.039], [1.592, 6.5, 0.571], [5.899, 2.823, 9.963], [3.95, 4.197, 8.077], [9.863, 7.841, 0.319], [8.97, 6.892, 8.401], [0.948, 4.983, 4.236], [3.841, 1.187, 4.87], [9.409, 10.847, 0.418], [8.941, 1.915, 10.304], [7.261, 4.882, 2.614], [11.206, 0.959, 1.881], [4.114, 5.13, 2.073], [2.263, 9.888, 9.632], [1.268, 5.38, 6.729], [5.988, 5.393, 0.006], [6.583, 6.715, 6.223], [6.411, 1.398, 0.893], [11.128, 3.176, 0.243], [0.73, 7.469, 5.244], [5.666, 7.378, 3.66], [1.091, 9.494, 1.179], [9.301, 7.087, 5.924], [3.493, 4.192, 5.196], [5.712, 0.714, 6.877], [4.469, 7.432, 0.859], [3.522, 6.978, 6.775], [2.99, 9.541, 5.24], [0.443, 10.257, 4.089], [5.77, 7.659, 9.075], [9.042, 10.005, 5.588], [0.093, 0.272, 9.824], [3.333, 1.547, 7.659], [9.582, 7.882, 2.98], [9.917, 4.628, 6.948], [10.923, 5.608, 1.843], [2.867, 7.274, 3.65], [0.884, 2.249, 8.157], [8.398, 0.588, 7.728], [0.777, 7.238, 9.186], [1.463, 4.676, 9.404], [2.726, 1.395, 10.222], [3.849, 1.325, 1.582], [7.032, 5.008, 8.653], [9.444, 4.951, 4.053], [7.485, 3.828, 6.029], [1.809, 11.15, 6.737], [4.185, 10.069, 2.45], [5.178, 11.23, 10.265], [7.734, 1.154, 4.769], [7.482, 7.367, 1.626]]}}, "run_times": ["melt and quench on the learned potential PET-MAD-S 1.6 (with VASP's single points, to correct its pressure), 6 runs (100 to 103 atoms): 4,343 to 6,221 s each on 4 vCPUs (AMD EPYC, Intel Xeon).", "r²SCAN+rVV10 relaxation in VASP, 6 runs (100 to 103 atoms): 764 to 2,795 s each on 16 vCPUs (AMD EPYC, Intel Xeon).", "r²SCAN response to a field in VASP, 4 runs (100 to 103 atoms): 1,540 to 2,654 s each on 16 vCPUs (AMD EPYC, Intel Xeon).", "r²SCAN+rVV10 force constants in VASP, 4 runs (100 to 103 atoms): 1,345 to 2,036 s each on 16 vCPUs (AMD EPYC, Intel Xeon).", "r²SCAN+rVV10 elastic constants in VASP, 6 runs (100 to 103 atoms): 1,595 to 5,427 s each on 16 vCPUs (AMD EPYC, Intel Xeon).", "HSE06 levels in VASP, 4 runs (100 to 103 atoms): 371 to 527 s each on 16 vCPUs (AMD EPYC).", "r²SCAN optical spectrum in VASP, 4 runs (100 to 103 atoms): 1,037 to 1,358 s each on 16 vCPUs (AMD EPYC, Intel Xeon)."]}